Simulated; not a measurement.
{"formula": "C5H9Cl4FeN2", "space_group": "P2_1", "property": "band gap", "method": {"name": "HSE06, without phonons or spin–orbit coupling", "program": "dft", "known_error": "In our tests on 44 magnetic insulators of 3d metals, HSE06 missed the measured gap, mostly an edge of absorption, by 0.7 eV on average, and was usually too wide."}, "notes": ["Excitations within a partly filled d shell can absorb light far below this gap.", "Coordinates of k are in the reciprocal axes of the conventional cell.", "The remaining notes are on the crystal's structure and ground state.", "r²SCAN+rVV10 can choose the wrong magnetic order, or give one to a crystal that really has none."], "caution": "The crystal's structure or ground state is in some doubt; see the notes after the results.", "values": {"band_gap_eV": 3.38, "gap_type": "indirect, but nearly direct", "valence_top_at": "zone-boundary point k = (0.5, 0, 0)", "conduction_bottom_at": "zone-boundary point k = (0.5, 0, −0.5)", "least_direct_gap_eV": 3.41, "least_direct_gap_at": "zone-boundary point k = (0.5, 0, 0)"}, "structure": {"cell": {"a": 6.169, "b": 13.748, "c": 6.452, "beta": 90.01}, "sites": [["N", "2a", 0.0994, 0, 0.1212], ["N", "2a", 0.0636, 0.3975, 0.0793], ["H", "2a", -0.1652, 0.5188, 0.5629], ["H", "2a", 0.0139, 0.1136, 0.3185], ["H", "2a", 0.1823, 0.8852, 0.6864], ["H", "2a", 0.2696, 0.3529, 0.3179], ["H", "2a", 0.1592, 0.2578, 0.1618], ["H", "2a", 0.2971, 0.1008, 0.2673], ["H", "2a", 0.2154, 0.4448, 0.797], ["H", "2a", 0.388, 0.0197, 0.9412], ["H", "2a", 0.3676, 0.3329, 0.0616], ["Fe", "2a", 0.2526, 0.6926, 0.2473], ["C", "2a", 0.1463, 0.0625, 0.2976], ["C", "2a", 0.1321, 0.9186, 0.8297], ["C", "2a", 0.0803, 0.4473, 0.9029], ["C", "2a", 0.2344, -0.0167, 0.956], ["C", "2a", 0.2257, 0.331, 0.1613], ["Cl", "2a", 0.0982, 0.2079, 0.7137], ["Cl", "2a", 0.3278, 0.6771, 0.9148], ["Cl", "2a", 0.4058, 0.8269, 0.3644], ["Cl", "2a", 0.3584, 0.5589, 0.4062]], "relaxed_in": "r²SCAN+rVV10", "starting_structure": "a measured one from the Crystallography Open Database"}, "ground_state": {"method": "r²SCAN+rVV10", "program": "dft", "energy_above_hull_meV_per_atom": 176, "band_gap_eV": 2.19, "magnetic_order": "antiferromagnetic"}, "notes_on_the_results": {"notes": ["The remaining notes are on the crystal's structure and ground state.", "The crystal's relaxation moved far from the starting structure.", "Its volume ends 9% smaller than in the measured structure from which it began. The calculation leaves out thermal and zero-point expansion."]}, "run_times": {"this_property": ["HSE06 single point with band energies (42 atoms, 16 k-points, bands at 4 k-points, spin-polarised): 77 s on 32 vCPUs (Intel Xeon)."]}}